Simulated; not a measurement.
{"formula": "Zr3NiIr2Zn2Al", "space_group": "Amm2", "property": "Mössbauer parameters", "of": {"nucleus": "193Ir"}, "method": {"name": "r²SCAN", "program": "dft", "known_error": "These runs use's own PAW data, which differ from the ground state's."}, "notes": ["Spin–orbit coupling is left out, which can move the gradients at and beside Ir. In our tests it moved some heavy elements' by next to nothing, and Bi's in Bi₂Se₃ by over half."], "values": {"sites": {"Ir": {"isomer_shift_mm_per_s": 2.08, "quadrupole_splitting_mm_per_s": 5.36, "Vzz_1e21_V_per_m2": 34.6, "asymmetry": 0.15, "Vzz_axis": "along a"}}}, "structure": {"cell": {"a": 3.408, "b": 12.393, "c": 7.07}, "sites": [["Zr", "2a", 0, 0, 0], ["Zr", "4d", 0, 0.204, 0.4042], ["Ni", "2a", 0, 0, 0.5985], ["Ir", "4e", 0.5, 0.1635, 0.1078], ["Zn", "4e", 0.5, 0.126, 0.7265], ["Al", "2b", 0.5, 0, 0.3583]], "relaxed_in": "r²SCAN", "starting_structure": "a calculated one from the Open Quantum Materials Database"}, "ground_state": {"method": "r²SCAN", "program": "dft", "energy_above_hull_meV_per_atom": 30, "magnetic_order": "none"}, "notes_on_the_results": {"notes": ["The parameters are for atoms at rest. Velocities are for the γ ray of 73 keV. The splitting has the sign of eQVzz, for the ground level's tabulated quadrupole moment Q of +751 mb (Stone, IAEA, INDC(NDS)-0833, 2021).", "By Löwdin's projections in the DFT code, Ir's d orbitals hold 8.10 electrons, and dxy + dx²−y² − (dxz + dyz)/2 − dz² is +0.04, with z along the axis of Vzz. These counts move charge from anions to cations, so they compare only between sites with like neighbours, and to about 0.03 electron. A positive imbalance makes Vzz more positive, but uneven p orbitals, which aren't counted, often outweigh it.", "The isomer shift is against Ir metal, from the density at the nucleus by a straight line that is fitted to the measured shifts of 7 sites. So few sites make the known error itself unsure, and five of them are complex ions, which we calculated in salts of our own choice."]}, "run_times": {"this_property": ["r²SCAN single point with electric field gradients (9 atoms, 2,688 k-points): 6.9 min on 4 vCPUs (Intel Xeon).", "r²SCAN single point with electric field gradients on a coarser k-mesh as a check (9 atoms, 1,344 k-points): 78 s on 4 vCPUs (Intel Xeon).", "r²SCAN single point (9 atoms, 600 k-points): 55 s on 4 vCPUs (AMD EPYC).", "Together these used 37 vCPU-minutes."]}}